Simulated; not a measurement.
{"formula": "MoSeS", "space_group": "P-6m2", "property": "band gap under pressure", "method": {"name": "r²SCAN+rVV10, from cells of slightly less and more volume with the shape and atoms relaxed, at 0 K", "program": "dft", "known_error": "In our tests of r²SCAN on nine mostly stiff crystals without moments, the gap's dE/d ln V was on average 1.0 eV from the measured one and its dE/dP 7 meV per GPa, though a soft crystal's error per GPa can be many times that."}, "notes": ["Its molecules, chains or layers are only weakly bound to one another, so the modulus, and any slope per GPa, is rough."], "caution": "Some of these results are doubtful; see the notes after them.", "values": {"gap_slope_with_pressure_meV_per_GPa": null, "gap_slope_with_log_volume_eV": null, "least_direct_gap_slope_with_log_volume_eV": -1.65, "hydrostatic_bulk_modulus_GPa": 39.8}, "structure": {"cell": {"a": 3.237, "c": 12.766}, "sites": [["Mo", "1a", 0, 0, 0], ["Mo", "1d", "1/3", "2/3", 0.5], ["Se", "2g", 0, 0, 0.3683], ["S", "2h", "1/3", "2/3", 0.1204]], "relaxed_in": "r²SCAN+rVV10", "starting_structure": "a calculated one from the Alexandria database"}, "ground_state": {"method": "r²SCAN+rVV10", "program": "dft", "energy_above_hull_meV_per_atom": 13, "band_gap_eV": 0.65, "magnetic_order": "none"}, "notes_on_the_results": {"notes": ["With 2% less and more volume (steps of 0.02 in ln V), and the shape and atoms relaxed, the pressure changes by +0.90 and −0.69 GPa, which is a bulk modulus of 39.8 GPa. Each 1% of volume changes a by 0.12% and c by 0.76%.", "The r²SCAN+rVV10 gap changes by −21 meV when squeezed and by +13 meV when stretched. Those make no single slope. The squeezed side alone gives a dE/d ln V of 1.06 eV and the stretched side 0.65, and neither counts as a result.", "The least direct gap changes by +32 meV when squeezed and by −34 meV when stretched, so its dE/d ln V is −1.65 eV and its dE/dP is 41.4 meV per GPa.", "The remaining notes are on the crystal's structure and ground state.", "At its size, the gap in r²SCAN+rVV10 is typically 20 to 40% too narrow, by our tests, and can be under half the real one."]}, "run_times": {"this_property": ["r²SCAN+rVV10 relaxation in a fixed cell, 7 runs (6 atoms, 432 k-points): from 10 s (1 step) to 25 s (4 steps) on 4 vCPUs (AMD EPYC), summing to 1.8 min.", "r²SCAN+rVV10 single point with band energies, 3 runs (6 atoms, 300 k-points, bands at 45 k-points): 7 to 8 s each on 4 vCPUs (AMD EPYC), summing to 23 s.", "Together these used 8.6 vCPU-minutes."]}}